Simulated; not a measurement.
{"material": "amorphous Si₃₅Ba₃₃Al₃₂ oxynitride with 24% N", "family": "silicate glasses and oxynitrides", "design": {"base": "Al", "second": "Si", "second_percent": 35, "third": "Ba", "third_percent": 33, "fourth": null, "fourth_percent": 0, "nitrogen": 24}, "nominal_atomic_percent": {"Al": 13.63, "Ba": 14.05, "N": 13.78, "O": 43.63, "Si": 14.9}, "method": "One cell of this glass, which learned potentials quenched from the melt and DFT then relaxed. One cell's values scatter about the glass's. Springs kept the hot anions from pairing. So fast a quench leaves more disorder than a real glass has, and the composition may really crystallise or unmix. VASP then calculated the cells in r²SCAN+rVV10 at one k-point, without spin. A cell counts as relaxed if no force is over 0.15 eV/Å. A learned potential proposes how the ions follow a strain or a field, and directions in which it slides are pinned. That can leave one cell's modulus a fifth too high. The moduli are Voigt's averages, an upper bound. Neighbours are counted within 1.32 times the cation's usual distance to its three nearest anions, and their means are over the cations. The mean bond length averages each kind of bond's median. The formation energy is from the elements' crystals and molecules, whose runs had their own cutoff and k-meshes, with no correction. The electrons' responses are plain r²SCAN's. The spectrum is of independent electrons on a finer mesh, with the empty bands raised by HSE06's shift. Tauc's line is fitted where α is 30,000 to 200,000 per cm, and no gap is given where it ends well below the cells' lowest transitions. The index is at 633 nm, from ε∞ in a finite field, with that spectrum's dispersion.", "check_against_measurements": {"summary": "Against measurements on dense films and bulk glasses of oxides and oxynitrides, this method's mean error, and its root-mean-square error in a change, were: density 1% low and 5% (45 cases); Young's modulus 18% low and 21% (29 cases); index 1% high and 3% (34 cases); dielectric constant κ 3% low and 37% (76 cases); Tauc gap 13% low and 23% (31 cases, and 1 with no value). Over amorphous materials of all sorts, they were 1% high and 2% for 50 bond lengths, and 1% high and 13% for 53 coordination numbers. No formation energy or thermal conductivity was compared.", "properties": {"density": {"bar": "met", "least_change_taken_as_resolved": "12%"}, "Young's modulus": {"bar": "missed, with an error in a change of 21% (23% among films), against a bar of 11% and 64% for predicting no change", "least_change_taken_as_resolved": "26%"}, "refractive index": {"bar": "missed, with an error in a change of 4.1% among films, against a bar of 3.5% and 19% for predicting no change", "least_change_taken_as_resolved": "7%"}, "dielectric constant κ": {"bar": "missed, with an error in a change of 37% (45% among films), against a bar of 15% and 90% for predicting no change", "least_change_taken_as_resolved": "45%"}, "Tauc gap": {"bar": "missed, with an error in a change of 23%, against a bar of 9% and 39% for predicting no change", "least_change_taken_as_resolved": "26%"}, "mean bond length": {"bar": "missed, with an error in a change of 2.7% among films, against a bar of 2% and 22% for predicting no change", "least_change_taken_as_resolved": "4%"}, "mean coordination number": {"bar": "missed, with an error in a change of 13% (15% among films), against a bar of 10% and 69% for predicting no change", "least_change_taken_as_resolved": "17%"}}}, "atoms_in_the_cell": {"Al": 14, "Ba": 14, "N": 14, "O": 44, "Si": 15}, "density_g_per_cm3": 3.934, "youngs_modulus_gpa": 70.454, "mean_coordination": 5.256, "mean_bond_length_angstrom": 2.269, "formation_energy_ev_per_atom": -2.723, "static_dielectric_constant": 12.009, "refractive_index": 1.761, "tauc_gap_ev": 4.801, "bulk_modulus_gpa": 60.904, "shear_modulus_gpa": 26.948, "electronic_dielectric_constant": 3.029, "hse06_gap_between_levels_at_gamma_ev": 4.19, "failures": [], "structure_from_the_learned_potential": {"cubic_cell_side_angstrom": 11.535, "positions_angstrom": {"Al": [[7.938, 10.49, 7.123], [1.002, 1.764, 3.031], [5.356, 0.588, 0.845], [6.591, 1.528, 7.412], [4.095, 11.115, 7.639], [11.521, 7.935, 8.957], [3.048, 1.614, 1.42], [6.089, 3.481, 1.789], [6.129, 10.451, 10.019], [4.603, 6.192, 5.033], [8.377, 3.822, 8.606], [1.659, 4.606, 1.85], [6.355, 7.814, 0.578], [7.967, 0.826, 9.997]], "Ba": [[9.026, 1.372, 2.054], [1.564, 2.871, 7.354], [10.158, 8.983, 3.587], [2.936, 6.284, 10.606], [6.499, 7.25, 8.526], [3.619, 9.278, 2.636], [9.781, 5.929, 6.205], [9.931, 1.28, 6.075], [4.928, 2.739, 9.992], [9.17, 9.551, 11.35], [4.664, 1.126, 4.447], [0.228, 1.577, 10.845], [2.219, 8.321, 6.059], [9.565, 4.969, 1.746]], "N": [[1.575, 2.786, 1.538], [6.062, 5.114, 5.025], [9.594, 10.324, 6.448], [5.89, 5.226, 2.348], [4.404, 10.334, 6.046], [1.559, 10.78, 10.026], [4.87, 2.166, 1.707], [2.357, 0.39, 2.687], [0.392, 8.197, 10.737], [3.66, 0.536, 11.497], [0.504, 9.427, 7.898], [7.701, 2.154, 8.76], [0.358, 10.34, 1.065], [6.561, 0.325, 11.081]], "O": [[8.39, 5.769, 3.771], [5.659, 11.004, 2.239], [7.167, 3.746, 0.353], [7.371, 3.37, 3.12], [3.822, 6.933, 8.302], [10.261, 7.469, 1.283], [3.3, 5.143, 1.491], [11.335, 4.079, 5.811], [10.789, 2.93, 3.409], [0.872, 4.983, 3.421], [3.202, 4.314, 8.559], [5.342, 5.295, 10.662], [7.159, 8.825, 1.761], [7.877, 4.357, 6.962], [7.585, 10.731, 8.93], [0.416, 6.262, 8.559], [0.037, 0.726, 8.214], [6.207, 9.433, 4.164], [1.488, 2.568, 4.571], [5.473, 4.999, 7.596], [9.882, 8.128, 8.229], [7.41, 0.438, 6.352], [5.933, 2.721, 6.265], [10.072, 4.305, 8.526], [6.858, 9.152, 6.754], [7.73, 5.042, 9.656], [3.89, 6.697, 3.516], [8.26, 10.797, 3.005], [5.045, 0.978, 8.028], [10.514, 5.905, 10.675], [4.736, 7.357, 1.129], [11.33, 0.367, 3.161], [4.353, 10.368, 9.406], [3.349, 5.528, 6.105], [4.98, 7.727, 5.744], [7.453, 6.491, 0.23], [9.39, 0.673, 11.011], [1.205, 9.57, 3.565], [0.856, 5.902, 0.86], [2.391, 11.51, 7.61], [6.341, 8.82, 10.658], [11.054, 8.093, 5.808], [0.717, 3.929, 9.891], [2.833, 9.381, 0.001]], "Si": [[5.599, 9.228, 5.705], [3.864, 5.46, 7.661], [4.468, 6.053, 2.122], [3.203, 10.755, 10.592], [6.998, 4.957, 3.633], [0.341, 3.758, 4.343], [1.038, 10.992, 8.379], [11.314, 6.923, 0.208], [11.222, 5.04, 9.422], [0.988, 10.865, 2.577], [1.142, 9.64, 11.322], [6.891, 5.143, 11.038], [6.871, 10.039, 2.798], [10.552, 9.116, 6.997], [6.349, 4.261, 6.419]]}}, "structure_relaxed_by_dft": {"cubic_cell_side_angstrom": 11.52, "positions_angstrom": {"Al": [[7.946, 10.488, 7.114], [0.983, 1.774, 3.01], [5.353, 0.59, 0.852], [6.594, 1.518, 7.391], [4.091, 11.084, 7.62], [11.498, 7.907, 8.932], [3.042, 1.62, 1.412], [6.087, 3.483, 1.798], [6.122, 10.428, 10.0], [4.588, 6.188, 5.041], [8.369, 3.804, 8.581], [1.667, 4.611, 1.827], [6.356, 7.797, 0.565], [7.949, 0.829, 9.99]], "Ba": [[8.989, 1.379, 2.044], [1.504, 2.905, 7.386], [10.135, 8.912, 3.567], [2.963, 6.374, 10.614], [6.529, 7.223, 8.486], [3.621, 9.286, 2.661], [9.746, 5.922, 6.199], [9.966, 1.229, 5.946], [4.916, 2.769, 9.949], [9.15, 9.557, 11.365], [4.568, 1.176, 4.451], [0.23, 1.555, 10.838], [2.203, 8.301, 6.015], [9.522, 4.967, 1.739]], "N": [[1.577, 2.788, 1.521], [6.054, 5.118, 5.034], [9.588, 10.285, 6.412], [5.887, 5.227, 2.359], [4.383, 10.321, 6.003], [1.542, 10.748, 10.016], [4.864, 2.165, 1.715], [2.331, 0.391, 2.665], [0.372, 8.184, 10.717], [3.655, 0.535, 11.486], [0.493, 9.402, 7.887], [7.672, 2.15, 8.757], [0.323, 10.31, 1.082], [6.557, 0.304, 11.081]], "O": [[8.39, 5.793, 3.777], [5.656, 11.0, 2.255], [7.164, 3.74, 0.357], [7.383, 3.389, 3.123], [3.836, 6.941, 8.296], [10.238, 7.448, 1.284], [3.303, 5.158, 1.481], [11.327, 4.085, 5.792], [10.82, 2.935, 3.386], [0.918, 4.998, 3.415], [3.17, 4.327, 8.586], [5.347, 5.319, 10.656], [7.154, 8.816, 1.745], [7.862, 4.337, 6.948], [7.586, 10.726, 8.919], [0.427, 6.234, 8.557], [0.023, 0.714, 8.192], [6.213, 9.383, 4.151], [1.517, 2.569, 4.557], [5.451, 4.968, 7.612], [9.861, 8.076, 8.193], [7.436, 0.452, 6.323], [5.897, 2.711, 6.264], [10.06, 4.302, 8.491], [6.846, 9.165, 6.751], [7.731, 5.026, 9.635], [3.89, 6.707, 3.524], [8.274, 10.766, 2.996], [5.065, 0.938, 8.019], [10.486, 5.88, 10.662], [4.74, 7.368, 1.139], [11.301, 0.369, 3.184], [4.335, 10.333, 9.398], [3.337, 5.513, 6.113], [4.984, 7.712, 5.766], [7.473, 6.483, 0.233], [9.374, 0.692, 11.013], [1.199, 9.554, 3.578], [0.861, 5.904, 0.85], [2.393, 11.488, 7.613], [6.34, 8.792, 10.623], [11.063, 8.055, 5.79], [0.688, 3.887, 9.886], [2.812, 9.366, 0.025]], "Si": [[5.596, 9.217, 5.694], [3.848, 5.457, 7.674], [4.47, 6.061, 2.128], [3.186, 10.739, 10.583], [6.993, 4.972, 3.644], [0.379, 3.773, 4.331], [1.028, 10.965, 8.363], [11.29, 6.909, 0.199], [11.199, 5.022, 9.412], [0.967, 10.846, 2.586], [1.119, 9.621, 11.319], [6.9, 5.137, 11.02], [6.868, 10.022, 2.796], [10.542, 9.081, 6.973], [6.328, 4.25, 6.418]]}}, "run_times": ["melt and quench on the learned potential PET-MAD-S 1.6 (with VASP's single points, to correct its pressure), 6 runs (99 to 103 atoms): 4,812 to 11,141 s each on 4 vCPUs (AMD EPYC, Intel Xeon).", "r²SCAN+rVV10 relaxation in VASP, 6 runs (99 to 103 atoms): 323 to 1,337 s each on 16 vCPUs (AMD EPYC, Intel Xeon).", "r²SCAN response to a field in VASP, 4 runs (101 to 103 atoms): 905 to 2,277 s each on 16 vCPUs (AMD EPYC, Intel Xeon).", "r²SCAN+rVV10 force constants in VASP, 4 runs (101 to 103 atoms): 517 to 973 s each on 16 vCPUs (AMD EPYC).", "r²SCAN+rVV10 elastic constants in VASP, 6 runs (99 to 103 atoms): 1,105 to 1,644 s each on 16 vCPUs (AMD EPYC, Intel Xeon).", "HSE06 levels in VASP, 4 runs (101 to 103 atoms): 195 to 459 s each on 16 vCPUs (AMD EPYC, Intel Xeon).", "r²SCAN optical spectrum in VASP, 4 runs (101 to 103 atoms): 548 to 1,045 s each on 16 vCPUs (AMD EPYC, Intel Xeon)."]}